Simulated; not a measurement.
{"formula": "Ru2FeAl", "space_group": "Fm-3m", "property": "surface energy and work function", "of": {"face": "(1 1 1)", "termination": "half a plane of Al, with Ru at 0.86 Å beneath it as cut"}, "method": {"name": "r²SCAN on a slab", "program": "dft", "known_error": "In our r²SCAN tests on four faces of Fe and Ni, work functions were 0.25 to 1.0 eV too low, and Fe's mean surface energy matched measurement; other magnets' are untested."}, "notes": ["The slab was started in the crystal's magnetic order, and no other was tried at the face.", "The surface stress is rough: in our test on one face of a metal, it went from 0.8 to 1.9 N/m with the mesh and the thickness.", "The moments are sizes, for each element's outermost atoms, however deep those lie. Each is within a sphere whose radius is about 0.4 of its atom's shortest bond, so a change in that bond at the face changes the value by that alone.", "The cut leaves half of one plane on each side, and a face that ends in a whole plane can have very different values.", "The cut breaks 26.2 Ru–Al (2.57 to 2.58 Å), 19.7 Fe–Al (2.97 Å), 19.7 Ru–Ru (2.97 Å) and 13.1 Ru–Fe (2.57 Å) bonds per nm², for the two new faces together.", "The slab is bare and stoichiometric. A learned potential (PET-OMat) chose its cut and starting positions, from which r²SCAN relaxed it. A reconstruction may have been missed, and no other thickness was tried.", "The remaining notes are on the crystal's structure and ground state.", "r²SCAN can give a metal moments that are too large, or that the real one lacks, and can choose the wrong order."], "structure": {"cell": {"a": 5.939}, "sites": [["Ru", "8c", 0.25, 0.25, 0.25], ["Fe", "4a", 0, 0, 0], ["Al", "4b", 0.5, 0.5, 0.5]], "relaxed_in": "r²SCAN", "starting_structure": "a calculated one from the Alexandria database", "slab": {"atoms": 32, "thickness_A": 13.7, "surface_cell": {"a": 4.2, "b": 7.27, "gamma": 90.0}}}, "values": {"surface_energy_J_per_m2": 3.07, "work_function_eV": 4.52, "tensile_surface_stress_averaged_over_directions_N_per_m": 2.7, "outer_atoms_move_out_from_slab_middle_A": {"Al": -0.2}, "moment_within_spheres_of_topmost_atoms_μB": {"Fe": 3.18}, "their_moment_within_spheres_in_the_crystal_μB": {"Fe": 3.11}}, "ground_state": {"method": "r²SCAN", "program": "dft", "energy_above_hull_meV_per_atom": 0, "magnetic_order": "antiferromagnetic"}, "notes_on_the_results": {"notes": ["Another cut of this face gives 3.11 J/m², as the mean of its two sides.", "Another cut of this face gives 3.0 J/m², as the mean of its two sides."]}, "run_times": {"this_property": ["The learned potential PET-OMat, first guess at the structure, which DFT may not use (8 atoms): 11 s on 4 vCPUs (Intel Xeon).", "The learned potential PET-OMat, screening and relaxations of candidate slabs, 3 runs (at most 96 atoms): from 26 s (1 face) to 82 s (7 faces) on 16 vCPUs, summing to 2.2 min.", "r²SCAN relaxation in a fixed cell, 5 runs (spin-polarised, cell with vacuum): from 20 s (16 atoms, 81 k-points, 5 steps) to 2.4 min (32 atoms, 45 k-points, 5 steps) on 16 vCPUs (AMD EPYC), summing to 7.1 min.", "r²SCAN single point, 9 runs (spin-polarised): from 17 s (8 atoms, 1,690 k-points) to 2.4 min (32 atoms, 104 k-points, cell with vacuum) on 16 vCPUs, summing to 10 min.", "Together these used 5.2 vCPU-hours.", "These runs were for 5 cuts of its faces together."]}}